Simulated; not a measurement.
{"formula": "Nb5Ru6Ga", "space_group": "C2/m", "property": "plasma frequency and Fermi velocity", "method": {"name": "r²SCAN", "program": "The DFT code and BoltzTraP2 26.3.1", "known_error": "In our tests on 28 metals, its plasma frequencies missed the measured ones by 13% in the median and were mostly too high, most of all in the magnets Fe and FeSn, at 1.7 and 2.6 times the measured."}, "notes": ["BoltzTraP2 interpolated the bands from 7613 irreducible k-points. The sums over the Fermi surface are at 300 K, without spin–orbit coupling. The plasma frequency is Drude's, unscreened. All electrons are taken to have one mean free path λ, which isn't calculated. Correlations that make electrons heavier are left out."], "values": {"plasma_frequency_eV": 3.57, "rms_fermi_velocity_1e5_m_per_s": 3.3, "resistivity_times_mean_free_path_1e-16_ohm_m2": 14.1, "lowest_plasma_frequency_eV": 2.58, "highest_plasma_frequency_eV": 3.99, "resistivity_times_mean_free_path_along_best_axis_1e-16_ohm_m2": 10.9, "resistivity_times_mean_free_path_along_worst_axis_1e-16_ohm_m2": 27.6}, "structure": {"cell": {"a": 14.095, "b": 6.095, "c": 4.449, "beta": 104.96}, "sites": [["Nb", "2a", 0, 0, 0], ["Nb", "4i", 0.1731, 0, 0.6491], ["Nb", "4i", 0.3351, 0, 0.3519], ["Ru", "4h", 0, 0.2486, 0.5], ["Ru", "8j", 0.1582, 0.2505, 0.1333], ["Ga", "2b", 0, 0.5, 0]], "relaxed_in": "r²SCAN", "starting_structure": "a calculated one from the Alexandria database"}, "ground_state": {"method": "r²SCAN", "program": "dft", "energy_above_hull_meV_per_atom": 60, "magnetic_order": "none"}, "notes_on_the_results": {"notes": ["The plasma frequency is 3.99 eV normal to the ab plane, 3.95 along b and 2.58 along a, with a root mean square of 3.57. On their own k-mesh, these sums have 0.69 states per eV and atom at the Fermi level.", "The resistivity times λ is 10.9 × 10⁻¹⁶ Ω m² at 2° from the normal to the ab plane, 11.8 along b and 27.6 at 2° from a, with a harmonic mean of 14.1."]}, "run_times": {"this_property": ["r²SCAN single point with band energies, 18 runs (12 atoms, 224 k-points): from 8 s (bands at 121 k-points) to 1.8 min (bands at 952 k-points) on 16 vCPUs, summing to 12 min.", "BoltzTraP2, band interpolation and Boltzmann transport, 4 runs (12 atoms, 7 bands): from 3 s (121 irreducible k-points) to 18 s (2,342 irreducible k-points) on 4 vCPUs (AMD EPYC), summing to 27 s.", "BoltzTraP2, band interpolation and Boltzmann transport (12 atoms, 7 bands, 7,613 irreducible k-points): 2.9 min on 32 vCPUs (Intel Xeon).", "Together these used 4.8 vCPU-hours."]}}